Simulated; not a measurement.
{"formula": "C12H11CdN5O6", "space_group": "P-1", "property": "spin–orbit splittings at the band edges", "method": {"name": "r²SCAN with spin–orbit coupling", "program": "dft", "known_error": "In our tests on 11 semiconductors with no atom heavier than tellurium, r²SCAN's split-off energies were typically 5% under the measured ones (in Carrier and Wei, arXiv:cond-mat/0403409), while its gaps are usually too narrow, and its spin splittings have had only one test against measurement (Sakano et al., arXiv:1205.3005)."}, "notes": ["The bands, and so the gap, were made self-consistent with spin–orbit coupling, with no atom moved.", "The crystal has an inversion, which with time reversal keeps every level twofold, so no band's spins are split.", "Coordinates of k are in the reciprocal axes of the conventional cell.", "The remaining notes are on the crystal's structure and ground state.", "In a crystal of molecules, the gap in r²SCAN+rVV10 was typically 35 to 45% narrower than by G₀W₀ in our tests."], "structure": {"cell": {"a": 7.63, "b": 8.079, "c": 12.829, "alpha": 79.28, "beta": 77.9, "gamma": 68.95}, "sites": [["Cd", "2i", 0.1585, 0.1846, 0.2418], ["C", "2i", 0.0761, 0.4114, 0.7943], ["C", "2i", 0.1734, 0.6502, 0.4309], ["C", "2i", 0.1766, 0.7936, 0.3531], ["C", "2i", 0.1864, 0.2356, 0.7825], ["C", "2i", 0.1861, 0.5091, 0.6204], ["C", "2i", 0.1906, 0.659, 0.5356], ["C", "2i", 0.2164, 0.8113, 0.5568], ["C", "2i", 0.2217, 0.9469, 0.4739], ["C", "2i", 0.2982, 0.1965, 0.6839], ["C", "2i", 0.2975, 0.3349, 0.6016], ["C", "2i", 0.4351, 0.3149, 0.9473], ["C", "2i", 0.4612, 0.8492, 0.0975], ["O", "2i", 0.0222, 0.2803, 0.07], ["O", "2i", 0.0756, 0.9029, 0.8056], ["O", "2i", 0.1811, 0.8322, 0.9583], ["O", "2i", 0.3462, 0.3778, 0.1835], ["O", "2i", 0.3726, 0.2377, 0.3441], ["O", "2i", 0.4721, 0.5774, 0.7226], ["N", "2i", 0.0803, 0.818, 0.8999], ["N", "2i", 0.0752, 0.5464, 0.7153], ["N", "2i", 0.1991, 0.9402, 0.3742], ["N", "2i", 0.3802, 0.9809, 0.1343], ["N", "2i", 0.4187, 0.3474, 0.2682], ["H", "2i", 0.0146, 0.5544, 0.1304], ["H", "2i", 0.1584, 0.7931, 0.2716], ["H", "2i", 0.1545, 0.534, 0.4106], ["H", "2i", 0.1822, 0.132, 0.8489], ["H", "2i", 0.2351, 0.8221, 0.6363], ["H", "2i", 0.2422, 0.0669, 0.4872], ["H", "2i", 0.2907, 0.3168, 0.9807], ["H", "2i", 0.3835, 0.3108, 0.5236], ["H", "2i", 0.386, 0.06, 0.672], ["H", "2i", 0.432, 0.4265, 0.884], ["H", "2i", 0.5054, 0.3235, 0.0108]], "relaxed_in": "r²SCAN+rVV10", "starting_structure": "a measured one from the Crystallography Open Database"}, "values": {"r²SCAN_gap_without_the_coupling_eV": 3.16, "r²SCAN_gap_with_the_coupling_eV": 3.16, "valence_top_at": "zone-boundary point k = (0.5, 0.5, 0.5)", "conduction_bottom_at": "near k = (0.54, 0.25, 0)", "valence_spin_splitting_meV": 0, "valence_spin_splitting_coefficient_α_eV_Å": 0, "conduction_spin_splitting_meV": 0, "conduction_spin_splitting_coefficient_α_eV_Å": 0}, "ground_state": {"method": "r²SCAN+rVV10", "program": "dft", "energy_above_hull_meV_per_atom": 439, "magnetic_order": "none"}, "notes_on_the_results": {"notes": ["Without the coupling, neither edge is a threefold level that lies clear of the other bands, so no split-off energy is given."]}, "run_times": {"this_property": ["r²SCAN single point, 2 runs (70 atoms): 16 s (60 k-points) and 19 s (18 k-points) on 16 vCPUs.", "r²SCAN single point with band energies, 2 runs (70 atoms, 18 k-points): 47 s (bands at 52 k-points) and 48 s (bands at 96 k-points) on 16 vCPUs (Intel Xeon).", "r²SCAN+SOC single point with band energies (70 atoms, 18 k-points, with a search for the band edges over many further k-points): 44 s on 16 vCPUs (Intel Xeon).", "Together these used 46 vCPU-minutes."]}}